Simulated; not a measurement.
{"formula": "CoZnGa4", "space_group": "Ibam", "property": "electric field gradients and quadrupole couplings", "method": {"name": "r²SCAN", "program": "dft", "known_error": "In our tests on 74 crystals, 83 quadrupole couplings of various elements lay typically 10% from the measured ones, and within 25% four times in five, though small ones can be far off."}, "notes": ["The gradients are for atoms at rest. Vzz is the tensor's principal value of largest size. A coupling is the size of eQVzz/h, for the isotope's tabulated quadrupole moment Q (Stone, IAEA, INDC(NDS)-0833, 2021). A site's number counts its element's sites in the structure's order.", "The remaining notes are on the crystal's structure and ground state.", "r²SCAN puts the magnetic metals Cr, Fe and Co too low in energy beside many of their compounds, so one that has been made can seem unstable, most of all where that element is among its competing phases."], "caution": "Some of these results are doubtful; see the notes after them.", "values": {"sites": {"Co": {"Vzz_1e21_V_per_m2": -2.27, "asymmetry": 0.17, "isotope": "59Co", "quadrupole_coupling_size_MHz": 23.0, "highest_NQR_line_MHz": 4.92}, "Zn": {"Vzz_1e21_V_per_m2": 8.84, "asymmetry": 0.19, "isotope": "67Zn", "quadrupole_coupling_size_MHz": 26.1, "highest_NQR_line_MHz": 7.76}, "Ga1": {"Vzz_1e21_V_per_m2": 15.6, "asymmetry": 0.76, "Vzz_axis": "at 87° to its shortest bond (to Co)", "isotope": "69Ga", "quadrupole_coupling_size_MHz": 64.5, "highest_NQR_line_MHz": 35.2}, "Ga2": {"Vzz_1e21_V_per_m2": -8.14, "asymmetry": 0.12, "Vzz_axis": "at 31° to its shortest bond (to Co)", "isotope": "69Ga", "quadrupole_coupling_size_MHz": 33.7, "highest_NQR_line_MHz": 16.9}}}, "structure": {"cell": {"a": 8.062, "b": 9.714, "c": 5.087}, "sites": [["Co", "4a", 0, 0, 0.25], ["Zn", "4b", 0.5, 0, 0.25], ["Ga", "8j", 0.1066, 0.1883, 0], ["Ga", "8j", 0.2367, 0.9115, 0]], "relaxed_in": "r²SCAN", "starting_structure": "a calculated one from the Alexandria database"}, "ground_state": {"method": "r²SCAN", "program": "dft", "energy_above_hull_meV_per_atom": 80, "magnetic_order": "none"}, "notes_on_the_results": {"notes": ["By Löwdin's projections, Ga1's p orbital along the axis of Vzz holds 0.46 electrons, and the two across it 0.75 each on average; Ga2's p orbital along the axis of Vzz holds 0.91 electrons, and the two across it 0.76 each on average. These counts move charge from anions to cations, so they compare only between sites with like neighbours, and to about 0.03 electron. In our tests such counts followed large changes of a gradient, but not always those of about 10%.", "At Co and Zn, a coarser mesh of k-points may change the gradient by up to a quarter, or by 0.04 × 10²¹ V/m² where it is small."]}, "run_times": {"this_property": ["r²SCAN single point with electric field gradients, 2 runs (12 atoms): 12 s (540 k-points) and 19 s (1,215 k-points) on 16 vCPUs (AMD EPYC).", "r²SCAN single point (12 atoms, 540 k-points): 25 s on 16 vCPUs (Intel Xeon).", "Together these used 15 vCPU-minutes."]}}